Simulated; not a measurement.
{"formula": "Tl2TiO3", "space_group": "Pnma", "property": "electric field gradients and quadrupole couplings", "method": {"name": "r²SCAN", "program": "dft", "known_error": "In our tests on 74 crystals, 83 quadrupole couplings of various elements lay typically 10% from the measured ones, and within 25% four times in five, though small ones can be far off."}, "notes": ["The gradients are for atoms at rest. Vzz is the tensor's principal value of largest size. A coupling is the size of eQVzz/h, for the isotope's tabulated quadrupole moment Q (Stone, IAEA, INDC(NDS)-0833, 2021). A site's number counts its element's sites in the structure's order.", "Spin–orbit coupling is left out, which can move the gradients at and beside Tl. In our tests it moved some heavy elements' by next to nothing, and Bi's in Bi₂Se₃ by over half.", "We haven't compared a gradient at Tl1 and Tl2 with measurement, so the known error doesn't cover it.", "The remaining notes are on the crystal's structure and ground state.", "The gap in r²SCAN is typically 20 to 30% too narrow, by our tests.", "With spin–orbit coupling a gap in r²SCAN is usually too narrow, so it needn't be nearer the real one than the gap without."], "caution": "Some of these results are doubtful; see the notes after them.", "structure": {"cell": {"a": 12.559, "b": 3.793, "c": 9.744}, "sites": [["Tl", "4c", 0.1019, 0.25, 0.1393], ["Tl", "4c", 0.1538, 0.25, 0.7628], ["Ti", "4c", 0.4037, 0.25, 0.9645], ["O", "4c", 0.0546, 0.25, 0.4617], ["O", "4c", 0.3036, 0.25, 0.0937], ["O", "4c", 0.3448, 0.25, 0.7938]], "relaxed_in": "r²SCAN", "starting_structure": "a calculated one from the Materials Project"}, "values": {"sites": {"Tl1": {"Vzz_1e21_V_per_m2": -12.8, "asymmetry": 0.87}, "Tl2": {"Vzz_1e21_V_per_m2": -19.9, "asymmetry": 0.05}, "Ti": {"Vzz_1e21_V_per_m2": -1.95, "asymmetry": 0.8, "Vzz_axis": "towards a neighbouring O", "isotope": "49Ti", "quadrupole_coupling_size_MHz": 11.6, "highest_NQR_line_MHz": 2.32}, "O1": {"Vzz_1e21_V_per_m2": 1.02, "asymmetry": 0.58, "isotope": "17O", "quadrupole_coupling_size_MHz": 0.629, "highest_NQR_line_MHz": 0.178}, "O2": {"Vzz_1e21_V_per_m2": 0.5, "asymmetry": 0.19, "isotope": "17O", "quadrupole_coupling_size_MHz": 0.308, "highest_NQR_line_MHz": 0.092}, "O3": {"Vzz_1e21_V_per_m2": -0.85, "asymmetry": 0.17, "isotope": "17O", "quadrupole_coupling_size_MHz": 0.528, "highest_NQR_line_MHz": 0.157}}}, "ground_state": {"method": "r²SCAN", "program": "dft", "energy_above_hull_meV_per_atom": 0, "magnetic_order": "none"}, "notes_on_the_results": {"notes": ["Where the asymmetry is near 1, Vzz's sign and axis say little."]}, "run_times": {"this_property": ["r²SCAN single point with electric field gradients (24 atoms, 84 k-points): 11 s on 16 vCPUs (AMD EPYC)."]}}